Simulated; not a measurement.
{"formula": "VSb2O5", "space_group": "Pnma", "property": "effective masses", "method": {"name": "r²SCAN+U without spin–orbit coupling or phonons, as the bare bands' conductivity masses, averaged over each edge's carriers at 300 K", "program": "The DFT code and BoltzTraP2 26.3.1"}, "notes": ["A carrier's mass is the harmonic mean over directions.", "The distance to the next band is the least at one k-point, among the states within 0.1 eV of the edge.", "The masses are averaged over magnetic domains.", "The moments are held in their order, which a real crystal may have lost at 300 K. Another order, even of nearly the same energy, can halve or double a heavy mass.", "Values are capped at 50 mₑ. A heavier mass is only rough, and the interpolation's noise can make it far too light.", "These masses can depend strongly on the U, and with the same U two codes differed by a quarter in one of our tests. Real carriers in such a crystal may hop as small polarons, which are left out.", "The remaining notes are on the crystal's structure and ground state.", "r²SCAN+U can choose the wrong magnetic order, or give one to a crystal that really has none.", "A U can give moments to a compound with one d electron that really has none, as it does the metal SrVO₃, and VO₂, whose ions really pair."], "caution": "Some of these results are doubtful; see the notes after them.", "structure": {"cell": {"a": 5.511, "b": 17.935, "c": 4.875}, "sites": [["V", "4c", 0.1723, 0.25, 0.1208], ["Sb", "8d", 0.1777, 0.5891, 0.9678], ["O", "4c", 0.1586, 0.25, 0.7936], ["O", "8d", 0.0763, 0.6787, 0.7426], ["O", "8d", 0.1342, 0.0439, 0.1604]], "relaxed_in": "r²SCAN+U (U = 1 eV on V)", "starting_structure": "a measured one from the Crystallography Open Database"}, "values": {"electron_mass_mₑ": 1.3, "electron_masses_by_direction_mₑ": {"along a": 0.86, "along c": 1.2, "along b": 4.9}, "electron_density_of_states_mass_mₑ": 2.4, "effective_density_of_conduction_states_at_300_K_per_cm3": 9.4e+19, "distance_to_the_next_conduction_band_of_its_spin_eV": 0.0, "hole_mass_mₑ": 12, "hole_masses_by_direction_mₑ": {"along a": 4.6, "along b": 34, "along c": "over 50"}, "hole_density_of_states_mass_mₑ": 13, "effective_density_of_valence_states_at_300_K_per_cm3": 1.2e+21, "distance_to_the_next_valence_band_of_its_spin_eV": 0.0}, "ground_state": {"method": "r²SCAN+U", "program": "dft", "energy_above_hull_meV_per_atom": 15, "magnetic_order": "antiferromagnetic"}, "notes_on_the_results": {"notes": ["Holes: 4.58 mₑ along a, 33.9 along b and 260 along c, with a harmonic mean of 11.9. Their density-of-states mass, with all bands and valleys, is 12.8 mₑ. Two bands of one spin meet at the edge.", "The magnetic cell is twice as large as the crystal's primitive cell. That folds the bands, so the next band can be the same one, brought from another wavevector."], "on_the_method": {"known_error": "We have no test on magnets or on bands as narrow as its holes', whose masses depend strongly on the functional and the U, and whose real carriers often hop as small polarons."}}, "run_times": {"this_property": ["r²SCAN+U single point with band energies, 9 runs (64 atoms, 48 k-points, spin-polarised): from 87 s (bands at 24 k-points) to 8.1 min (bands at 131 k-points) on 16 vCPUs (AMD EPYC), summing to 47 min.", "BoltzTraP2, band interpolation and Boltzmann transport (64 atoms, 26 bands, 479 irreducible k-points): 14 s on 4 vCPUs (AMD EPYC).", "Together these used 13 vCPU-hours."]}}